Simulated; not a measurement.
{"formula": "Ti2RuB2", "space_group": "P4/mbm", "property": "plasma frequency and Fermi velocity", "method": {"name": "r²SCAN", "program": "The DFT code and BoltzTraP2 26.3.1", "known_error": "In our tests on 28 metals, its plasma frequencies missed the measured ones by 13% in the median and were mostly too high, most of all in the magnets Fe and FeSn, at 1.7 and 2.6 times the measured."}, "notes": ["BoltzTraP2 interpolated the bands from 441 irreducible k-points. The sums over the Fermi surface are at 300 K, without spin–orbit coupling. The plasma frequency is Drude's, unscreened. All electrons are taken to have one mean free path λ, which isn't calculated. Correlations that make electrons heavier are left out."], "values": {"plasma_frequency_eV": 2.2, "rms_fermi_velocity_1e5_m_per_s": 3.47, "resistivity_times_mean_free_path_1e-16_ohm_m2": 41.5, "lowest_plasma_frequency_eV": 1.86, "highest_plasma_frequency_eV": 2.74, "resistivity_times_mean_free_path_along_best_axis_1e-16_ohm_m2": 33.8, "resistivity_times_mean_free_path_along_worst_axis_1e-16_ohm_m2": 46.8}, "structure": {"cell": {"a": 5.848, "c": 3.182}, "sites": [["Ti", "4g", 0.1777, 0.6777, 0], ["Ru", "2b", 0, 0, 0.5], ["B", "4h", 0.3908, 0.8908, 0.5]], "relaxed_in": "r²SCAN", "starting_structure": "a calculated one from the Alexandria database"}, "ground_state": {"method": "r²SCAN", "program": "dft", "energy_above_hull_meV_per_atom": 48, "magnetic_order": "none"}, "notes_on_the_results": {"notes": ["The plasma frequency is 1.86 eV in the ab plane and 2.74 along c, with a root mean square of 2.20. On their own k-mesh, these sums have 0.17 states per eV and atom at the Fermi level.", "The resistivity times λ is 46.8 × 10⁻¹⁶ Ω m² in the ab plane and 33.8 along c, with a harmonic mean of 41.5."]}, "run_times": {"this_property": ["r²SCAN single point with band energies (10 atoms, 384 k-points, bands at 80 k-points): 7 s on 4 vCPUs (AMD EPYC).", "r²SCAN single point with band energies, 4 runs (10 atoms, 384 k-points): from 4 s (bands at 190 k-points) to 11 s (bands at 441 k-points) on 16 vCPUs (AMD EPYC), summing to 29 s.", "BoltzTraP2, band interpolation and Boltzmann transport, 3 runs (10 atoms, 7 bands): from 4 s (80 irreducible k-points) to 5 s (441 irreducible k-points) on 4 vCPUs (Intel Xeon), summing to 13 s.", "Together these used 9.1 vCPU-minutes."]}}